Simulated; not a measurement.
{"formula": "HgF2", "space_group": "Fm-3m", "property": "relaxed structure and ground state", "method": {"name": "LDA", "program": "dft", "in_general": "The crystal is relaxed with density functional theory in a plane-wave PAW code, using LDA, the local density approximation, with spin. DFT starts from a learned potential's guess (PET-MAD or PET-OMat) where that lies near the starting structure, and from the starting structure too where the guess goes far. A few collinear magnetic orders are tried wherever a moment survives, and the relaxation keeps the starting symmetry unless such an order lowers it. All this is at 0 K, for perfectly ordered crystals, without zero-point energy, spin–orbit coupling, a Hubbard U or long-range dispersion forces.", "caveats": ["Its PAW files were made for PBE, and in tests two programs' LDA formation energies typically differed by 0.01 eV per atom, and by 0.02 in oxides."]}, "structure": {"cell": {"a": 5.453}, "sites": [["Hg", "4a", 0, 0, 0], ["F", "8c", 0.25, 0.25, 0.25]], "relaxed_in": "LDA", "starting_structure": "a measured one from the Crystallography Open Database", "before_relaxation": {"space_group": "Fm-3m", "cell": {"a": 5.54}, "sites": [["Hg", "4a", 0, 0, 0], ["F", "8c", 0.25, 0.25, 0.25]]}}, "values": {"volume_Å3_per_atom": 13.51, "density_g_per_cm3": 9.77, "formation_energy_eV_per_atom": -1.582, "band_gap_eV": 0.69, "least_direct_gap_eV": 0.69, "magnetic_order": "none"}, "measured": ["Measured at an unlisted temperature: a = 5.540 Å (Ebert and Woitinek, Zeitschrift für anorganische und allgemeine Chemie, 1933; COD 1010580). Cells that old were often given in kX units, and so may be 0.2% too short. The relaxed volume is 4.6% smaller."], "notes_on_the_results": {"notes": ["Relaxed HgF₂: space group Fm-3m, 3 atoms in the primitive cell, 13.51 Å³ per atom, 9.77 g/cm³", "Neighbours: Hg has 8 F at 2.36 Å [HgF₈ cube]. F has 4 Hg at 2.36 Å. The shortest Hg–Hg distance is 3.86 Å.", "Formation energy: −1.582 eV per atom, from solid Hg (space group R-3m) and F₂ molecules.", "Magnetism: no moments survive from a start with parallel spins.", "Band gap (LDA): 0.69 eV, direct, at Γ."]}, "run_times": {"this_calculation": ["LDA single point, 2 runs (3 atoms): 1 s (6×6×6 k-mesh, spin-polarised) and 1 s (1,024 k-points) on 4 vCPUs (AMD EPYC).", "LDA relaxation, 2 runs (3 atoms): 1 s (1,024 k-points, 2 steps) and 3 s (432 k-points, 4 steps) on 4 vCPUs.", "LDA single point with band energies, 2 runs (3 atoms, 8×8×8 k-mesh): 2 s (bands at 2 k-points) and 3 s (bands at 108 k-points) on 4 vCPUs (Intel Xeon).", "Together these used 44 vCPU-seconds."]}}